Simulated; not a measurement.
{"formula": "RbCrCl3", "space_group": "C2/c", "property": "refractive index and optical absorption", "method": {"name": "r²SCAN+U+rVV10 by independent particles, moved to HSE06's gap, without excitons, local fields, phonons or spin–orbit coupling", "program": "dft", "known_error": "We have no test on magnets, and in our tests on 54 other crystals with direct gaps over 1.2 eV, it missed the refractive index measured below the gap by 3% on average."}, "notes": ["The onsets share the error of HSE06's gap. In our tests on 44 magnetic insulators of 3d metals, HSE06 missed the measured gap, mostly an edge of absorption, by 0.7 eV on average, and was usually too wide.", "Coordinates of k are in the reciprocal axes of the conventional cell.", "The remaining notes are on the crystal's structure and ground state.", "In our tests on five chlorides and bromides, the gap in r²SCAN with a U was up to 1.5 eV too narrow.", "r²SCAN+U+rVV10 can choose the wrong magnetic order, or give one to a crystal that really has none."], "caution": "Some of these results are doubtful; see the notes after them.", "values": {"refractive_index_at_long_wavelengths": 1.71, "electronic_permittivity": 2.93, "refractive_index_at_589_nm": 1.74, "refractive_index_at_589_nm_by_polarisation": {"along b": 1.72, "at 25° from a": 1.72, "at 22° from c": 1.77}, "birefringence_at_long_wavelengths": 0.042, "birefringence_at_589_nm": 0.045, "abbe_number": 39, "onset_of_direct_absorption_at_1_per_μm_eV": 3.32, "onset_above_band_gap_eV": 0.09, "onset_of_direct_absorption_at_10_per_μm_eV": 5.96, "direct_absorption_at_589_nm_per_μm": 0, "efficiency_of_an_ideal_solar_cell_0.5_μm_thick_by_direct_absorption_percent": 1.1}, "structure": {"cell": {"a": 12.089, "b": 6.941, "c": 12.392, "beta": 93.18}, "sites": [["Rb", "8f", 0.166, 0.4816, 0.3712], ["Cr", "4a", 0, 0, 0], ["Cr", "4e", 0, 0.9653, 0.25], ["Cl", "8f", 0.0789, 0.2137, 0.1399], ["Cl", "8f", 0.0842, 0.2738, 0.6428], ["Cl", "8f", 0.1674, 0.0145, 0.9073]], "relaxed_in": "r²SCAN+U+rVV10 (U = 1 eV on Cr)", "starting_structure": "a calculated one from the Materials Project"}, "ground_state": {"method": "r²SCAN+U+rVV10", "program": "dft", "energy_above_hull_meV_per_atom": 0, "magnetic_order": "ferrimagnetic"}, "notes_on_the_results": {"notes": ["Every transition is moved up by 1.68 eV, which makes the least direct gap 3.31 eV, as in HSE06. The band gap in HSE06 is 3.23 eV, and without a phonon or the flip of a spin nothing is absorbed between the two.", "The transition across r²SCAN+U+rVV10's least direct gap, at a point near k = (0.04, 0.46, 0.02), is weak: its Kane energy 2|p|²/m is 0.02 eV, as a mean over polarisations. Several states lie at each end, and the Kane energy is summed over those at one end. No transition at that point up to 3.0 eV higher has a mean Kane energy of 1 eV.", "Some polarisation reaches 1 per μm at 3.31 eV, and each has done so by 4.46 eV. But they don't all reach it at once until 5.35 eV.", "Up to 10 eV, the mean ε₂, smoothed, has peaks of 1.5 at 6.6 eV and 2.7 at 8.3 eV.", "The shift exceeds the gap that it corrects, so the strength of the absorption near the edge is uncertain. Where that absorption is strong, the index is uncertain too, even at long wavelengths. In a magnet one shift for all transitions is crude, and those within an ion's own shell, which colour many such crystals, are missing.", "The remaining notes are on the crystal's structure and ground state.", "Its opposed Cr moments are equal, as in an antiferromagnet, and it counts as ferrimagnetic only because no symmetry relates their sites."]}, "run_times": {"this_property": ["HSE06 single point with band energies (20 atoms, 18 k-points, bands at 6 k-points, spin-polarised): 80 s on 16 vCPUs (AMD EPYC).", "r²SCAN+U+rVV10 single point with independent-particle optics, 2 runs (20 atoms, 100 k-points, spin-polarised): 84 s (1 k-point for the optics, 56 empty bands) and 35 min (114 empty bands) on 16 vCPUs (AMD EPYC).", "Together these used 10 vCPU-hours."]}}